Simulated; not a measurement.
{"defect": "Si in place of Hf", "place": "2.0 Å from the electrode's outer plane at interface 1", "stack": "monoclinic HfO₂(010) between W(110) electrodes with 5.6 more O per nm²", "series": ["Si in place of the oxide's cation, in a stack of monoclinic HfO₂(010) between W(110) electrodes with 5.6 more O per nm², by its depth", "Impurities in place of the oxide's cation at interface 1, in a stack of monoclinic HfO₂(010) between W(110) electrodes with 5.6 more O per nm², by the element", "Si in place of the oxide's cation at the interface, for monoclinic HfO₂ between electrodes, by the electrode"], "model": "The clean cell has 255 atoms and an area of 107 Å², with sides of 10.6 and 10.2 Å. It repeats the electrode and the oxide with no vacuum, so it's a shorted capacitor with two interfaces, whose outer planes of metal are 21.5 Å apart. The electrode is 5 atomic planes of bcc W(110). It's strained by +1.9% and −1.6% in the plane, to fit the oxide, which has r²SCAN's lattice. The oxide has 6 O atoms beyond its formula for each interface. From interface 1 to 2, its planes of 8 cations have 14, 16, 16, 16, 16, 16, 16 and 14 O atoms before, between and after them. The learned potential PET-MAD annealed its faces from 2200 K, with springs that kept the electrode whole and the layers from mixing. r²SCAN took the lowest of 3 such stacks, tried 28 local disturbances on it (none of the last round lowered it by over 0.06 eV), and relaxed its atoms and period. It is one model, and a real interface has many structures.", "method": "Plane-wave PAW DFT, with waves that fade out about a cutoff of 510 eV and end at 561, a shifted 2×2×1 k-mesh and 0.2 eV of Gaussian smearing, extrapolated to none. The meta-GGA r²SCAN relaxed all the atoms. The screened hybrid HSE06, the meta-GGA LAK and the GGA PBEsol are single points on its structures. Each functional's last run had a search for lower electronic states, and a free spin unless a note says otherwise. A hybrid gives the oxide the widest gap of these, and is the least suited to the metal. The learned potential PET-MAD relaxed 29 starts at this site. r²SCAN relaxed 4 of the resulting forms. Before r²SCAN's lowest form was chosen, another learned potential relaxed 64 distortions of the best so far, and r²SCAN relaxed 3 of the new forms that it gave. The lattice is the clean stack's. Every formation energy includes r²SCAN's step to a 4×4×1 mesh, which is −0.04 eV. The oxide's band edges are its bulk's in the same functional, lined up by the potential at its inner atoms. The cell is neutral, so any charge on the defect comes from the electrodes, whose Fermi level sets it. Every value is for this cell's 9.4 × 10¹³ defects per cm², with no correction to a lone defect. Inside the oxide that density favours smaller charges, lowers a positive defect's levels and raises a negative one's. No value has vibrations or temperature.", "known_errors": "Against 10 measured barriers for electrons, in stacks with stoichiometric interfaces, HSE06 was 1.34 eV off on average (42% of their size), mostly too low. That failed our check, as it did no better between like cases than predicting no change. Against 8 measured barriers for electrons, in stacks with oxidised interfaces, HSE06 was 0.80 eV off on average (25% of their size), mostly too low. That failed our check, as it did no better between like cases than predicting no change. A defect's shift of the barrier had the measured sign in 9 of 9 cases in HSE06, as a median over sites, though 7 of those medians were under 0.1 eV. No formation energy or size of a shift was checked. Where this model's barriers differ from a real gate's, a defect inside the oxide can take another charge there, and its energy differs by about its charge times that. In r²SCAN, doubling the cell's area (at one k-point) lowered the formation energies of charged defects inside the oxide by 0.07 to 0.21 eV in HfO₂ (four cases, averaging 3.5% of their mean size) and by 0.4 to 0.5 eV in SiO₂ (three, 23%). It moved two in amorphous Al₂O₃ by −0.1 and +0.7 eV, the second of which had rebuilt the small cell's glass, and two at an interface by up to 0.06 eV. A harder search, from other random starts, agreed within 0.02 eV in 22 of 23 sampled cases, and lowered one O vacancy in a glass by 1.4 eV (23%). Both used only PET-MAD. Further starts from another learned potential lowered 5 of 50 cases by over 0.1 eV, by a median of 0.4 eV (19%) and up to 4.8, and the method says whether this case had those. No search annealed, so a lower form can still be missed, above all in a glass.", "notes": ["In r²SCAN O247 has left its site, 2.0 Å from the electrode's outer plane at interface 1, for a place 1.8 Å away and 1.9 Å from the electrode's outer plane at interface 1. So the values are of the defect together with that rearrangement.", "In r²SCAN the bonding also changed over 5 Å from the defect (W1–O238), which is particular to this model, and the bands' shifts include that dipole.", "The barrier's shift is this form's, and not the defect's in general. In r²SCAN another form, in which no atom has left its site, is 0.44 eV higher, and at this cell's density shifts it by −0.11 eV instead of +0.28."], "conventions": "A formation energy exchanges atoms with Si and hcp Hf. A solid element has its r²SCAN structure and no spin, and a hybrid's energy for a metal is a doubtful zero. Edges and peaks count from the Fermi level, and the near atoms' places from the defect, with z rising through the oxide from interface 1 to 2. The barrier runs from the Fermi level to the oxide's conduction edge. The bands' shift fades towards a far electrode because the two are shorted. The barrier's shift follows that of the bands back to the nearer interface, and a positive one raises the electrode's effective work function. A peak is one in the density of Kohn–Sham states on the oxide's atoms near the defect, between −5 and +2.8 eV, and isn't a charge transition level. An orbital of both spins that lay wholly on those atoms would count as two states.", "the_site_in_the_clean_stack_in_r²SCAN": [{"atom": "Hf85", "bonds_angstrom": ["O 2.00", "O 2.07", "O 2.09", "O 2.10", "O 2.21", "O 2.25"], "bader_charge": 2.57}], "formation_energy_eV": {"HSE06": 2.97, "LAK": 3.14, "r²SCAN": 3.22, "PBEsol": 2.87}, "electron_barrier_of_the_clean_interface_eV": {"HSE06": 1.46, "LAK": 1.19, "r²SCAN": 1.08, "PBEsol": 0.84}, "shift_of_that_barrier_eV": {"HSE06": 0.33, "LAK": 0.3, "r²SCAN": 0.28, "PBEsol": 0.23}, "agreement_of_the_functionals": {"formation_energy": "the same sign in all, with a spread of 0.35 eV, or 11% of its mean size", "shift_of_the_barrier": "the same sign in all, with a spread of 0.10 eV, or 35% of its mean size"}, "relaxed_structure": {"r²SCAN": {"bonds_angstrom": {"Si256": {"O93": 1.64, "O82": 1.65, "O83": 1.73, "W75": 2.68}}, "new_bonds_between_host_atoms_angstrom": {"W1–O238": 2.47, "W69–O78": 2.23, "W70–O247": 2.34, "W71–O247": 2.21, "Hf84–O247": 2.11}, "broken_bonds_angstrom": {"W68–O80": 2.91, "W72–O79": 3.23, "W75–O247": 3.17, "O93–Hf109": 2.9}, "largest_move_of_a_host_atom_angstrom": {"within 5 Å": 1.81, "beyond": 0.26}, "near_atoms_angstrom": {"Si256": [0.0, 0.0, 0.0], "O93": [0.28, 1.14, 1.15], "O82": [0.91, -1.38, 0.03], "O83": [-1.59, -0.66, -0.16], "W63": [-1.61, 0.57, -2.02], "W75": [0.99, 1.19, -2.19], "W74": [0.85, -1.48, -2.14], "O97": [-1.41, -1.22, 2.36], "Hf88": [2.05, 2.23, 0.81], "O100": [1.33, -1.26, 2.55], "O81": [-2.3, 2.16, -0.7], "W62": [-1.75, -2.13, -2.02], "O247": [3.37, 0.73, -0.15], "Hf90": [2.36, -2.41, 1.25], "Hf91": [-2.7, -2.26, 1.16], "O105": [-2.56, 1.36, 2.51], "O104": [2.63, 1.4, 2.62]}}}, "other_minima_without_the_electronic_search": {"r²SCAN": [{"eV_higher": 0.32, "bonded_to": "three O and one W"}, {"eV_higher": 0.44, "bonded_to": "four O"}, {"eV_higher": 0.65, "bonded_to": "five O"}, {"eV_higher": 0.91, "bonded_to": "two O and two W"}]}, "electrons": {"HSE06": {"oxide_edges_nearest_the_defect_in_the_clean_stack_eV": {"valence": -4.22, "conduction": 1.46}, "those_edges_as_the_layer_of_defects_shifts_them_eV": {"valence": -3.97, "conduction": 1.72}, "peaks_that_it_adds_in_that_gap": "none found", "bader_electrons_gained_by_the_electrode": -0.48, "bader_charges": {"Si256": 2.31, "O93": -1.56, "O82": -1.52, "O83": -1.48, "W75": -0.03}, "their_changes_from_the_clean_stack": {"O93": -0.2, "O82": -0.21, "O83": -0.14, "W75": -0.44}, "spin_on_the_near_atoms_muB": 0.0, "shift_of_the_oxide's_bands_eV_by_distance_from_that_interface": {"5 Å": 0.25, "8 Å": 0.2, "11 Å": 0.14, "14 Å": 0.08, "17 Å": 0.02}}, "LAK": {"oxide_edges_nearest_the_defect_in_the_clean_stack_eV": {"valence": -3.62, "conduction": 1.19}, "those_edges_as_the_layer_of_defects_shifts_them_eV": {"valence": -3.38, "conduction": 1.42}, "peaks_that_it_adds_in_that_gap": "none found", "bader_electrons_gained_by_the_electrode": -0.54, "bader_charges": {"Si256": 2.28, "O93": -1.56, "O82": -1.54, "O83": -1.5, "W75": 0.01}, "their_changes_from_the_clean_stack": {"O93": -0.2, "O82": -0.22, "O83": -0.15, "W75": -0.42}, "spin_on_the_near_atoms_muB": 0.0, "shift_of_the_oxide's_bands_eV_by_distance_from_that_interface": {"5 Å": 0.22, "8 Å": 0.19, "11 Å": 0.13, "14 Å": 0.07, "17 Å": 0.01}}, "r²SCAN": {"oxide_edges_nearest_the_defect_in_the_clean_stack_eV": {"valence": -3.5, "conduction": 1.08}, "those_edges_as_the_layer_of_defects_shifts_them_eV": {"valence": -3.29, "conduction": 1.29}, "peaks_that_it_adds_in_that_gap": "none found", "bader_electrons_gained_by_the_electrode": -0.46, "bader_charges": {"Si256": 2.31, "O93": -1.55, "O82": -1.51, "O83": -1.47, "W75": -0.02}, "their_changes_from_the_clean_stack": {"O93": -0.21, "O82": -0.23, "O83": -0.15, "W75": -0.42}, "spin_on_the_near_atoms_muB": 0.0, "shift_of_the_oxide's_bands_eV_by_distance_from_that_interface": {"5 Å": 0.2, "8 Å": 0.17, "11 Å": 0.12, "14 Å": 0.07, "17 Å": 0.01}}, "PBEsol": {"oxide_edges_nearest_the_defect_in_the_clean_stack_eV": {"valence": -3.14, "conduction": 0.84}, "those_edges_as_the_layer_of_defects_shifts_them_eV": {"valence": -2.97, "conduction": 1.0}, "peaks_that_it_adds_in_that_gap": "none found", "bader_electrons_gained_by_the_electrode": -0.4, "bader_charges": {"Si256": 2.27, "O93": -1.49, "O82": -1.46, "O83": -1.41, "W75": -0.03}, "their_changes_from_the_clean_stack": {"O93": -0.22, "O82": -0.23, "O83": -0.16, "W75": -0.41}, "spin_on_the_near_atoms_muB": 0.0, "shift_of_the_oxide's_bands_eV_by_distance_from_that_interface": {"5 Å": 0.16, "8 Å": 0.14, "11 Å": 0.09, "14 Å": 0.05, "17 Å": 0.01}}}, "run_times": ["search of the defect's forms with the learned potential PET-MAD (255 atoms): 303 s on 16 vCPUs (Intel Xeon).", "relaxation with r²SCAN, 9 runs (255 atoms): 265 to 753 s each on 16 vCPUs (AMD EPYC, Intel Xeon).", "single point with r²SCAN, 4 runs (255 atoms): 250 to 1,337 s each on 32 vCPUs (AMD EPYC, Intel Xeon).", "relaxations with a learned potential, and not DFT (255 atoms): 15 s on one shared H100.", "single point with HSE06, 2 runs (255 atoms): 220 to 262 s each on one H200.", "single point with LAK, 2 runs (255 atoms): 1,233 to 1,851 s each on 32 vCPUs (AMD EPYC).", "single point with PBEsol, 2 runs (255 atoms): 559 to 813 s each on 32 vCPUs (AMD EPYC, Intel Xeon)."]}